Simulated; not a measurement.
{"formula": "Re2O7", "space_group": "P2_12_12_1", "property": "band gap", "method": {"name": "HSE06, without phonons or spin–orbit coupling, but for the values that name the coupling", "program": "dft"}, "notes": ["The change that spin–orbit coupling makes to the gap is from HSE06 made self-consistent with it.", "HSE06's band edges weren't searched for again with the coupling, so its gap with that may really be narrower.", "Coordinates of k are in the reciprocal axes of the conventional cell."], "caution": "The crystal's structure or ground state is in some doubt; see the notes after the results.", "structure": {"cell": {"a": 5.391, "b": 12.309, "c": 15.021}, "sites": [["Re", "4a", 0.0758, 0.2341, 0.1339], ["Re", "4a", 0.0767, 0.4805, 0.8735], ["Re", "4a", 0.1671, 0.0282, 0.8564], ["Re", "4a", 0.1775, 0.7771, 0.1353], ["O", "4a", 0.018, 0.2563, 0.272], ["O", "4a", 0.0229, 0.5072, 0.738], ["O", "4a", 0.0259, 0.2133, 0.0242], ["O", "4a", 0.0173, 0.4479, 0.9809], ["O", "4a", 0.0471, 0.7296, 0.0404], ["O", "4a", 0.0315, 0.9854, 0.9518], ["O", "4a", 0.0597, 0.294, 0.6551], ["O", "4a", 0.0715, 0.0451, 0.3401], ["O", "4a", 0.2295, 0.0844, 0.6266], ["O", "4a", 0.2349, 0.8341, 0.3611], ["O", "4a", 0.2364, 0.409, 0.3825], ["O", "4a", 0.2124, 0.6214, 0.3415], ["O", "4a", 0.214, 0.8702, 0.6602], ["O", "4a", 0.2612, 0.3457, 0.1339]], "relaxed_in": "r²SCAN+rVV10", "starting_structure": "a measured one from the Crystallography Open Database"}, "values": {"band_gap_eV": 4.14, "gap_type": "indirect, but nearly direct", "valence_top_at": "Γ", "conduction_bottom_at": "zone-boundary point k = (0, 0.5, 0)", "least_direct_gap_eV": 4.17, "least_direct_gap_at": "zone-boundary point k = (0, 0.5, 0)", "band_gap_with_spin_orbit_eV": 4.04, "gap_type_with_spin_orbit": "direct, or nearly so", "least_direct_gap_with_spin_orbit_eV": 4.04}, "ground_state": {"method": "r²SCAN+rVV10", "program": "dft", "energy_above_hull_meV_per_atom": 0, "band_gap_eV": 3.16, "band_gap_with_spin_orbit_eV": 3.06, "magnetic_order": "none"}, "notes_on_the_results": {"notes": ["At their nearest, the two edges' k-points lie 0.26 Å⁻¹ apart.", "The remaining notes are on the crystal's structure and ground state.", "The ground state's band edges weren't searched for again with spin–orbit coupling, so its gap with that may be too wide."], "on_the_method": {"known_error": "In our tests on 35 oxides of early transition metals to which it gave over 4 eV, HSE06's gap was always wider than the measured one, mostly an edge of absorption, by 1.0 eV on average."}}, "run_times": {"this_property": ["HSE06 single point with band energies, 2 runs (72 atoms): 39 s (4 k-points, bands at 1 k-point) and 1.9 min (6 k-points, bands at 7 k-points) on 32 vCPUs (Intel Xeon).", "HSE06+SOC single point with band energies (72 atoms, 4 k-points, bands at 1 k-point): 9.8 min on 32 vCPUs (Intel Xeon).", "Together these used 6.6 vCPU-hours."]}}